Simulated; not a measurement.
{"material": "amorphous Zr₀.₇Si₀.₃O₁.₇₁N₀.₁₉ on 4H-SiC", "family": "amorphous insulators on GaN and silicon carbide", "design": {"channel": "4H-SiC", "host": "Zr", "guest": "Si", "share": 0.3, "nitrogen": 0.1}, "what": "one periodic stack of amorphous Zr₀.₇Si₀.₃O₁.₇₁N₀.₁₉ and 4H-SiC(0001), with two interfaces", "formula": "Zr24C120H24N8O68Si130", "method": "Quenched from the melt with the learned potential PET-MAD, and partly relaxed in r²SCAN with the channel's inner planes held. The barriers use this stack's line-up, HSE06 edges for the channel, and dielectric-dependent PBE0 edges for the vibrating glass. The channel is two mirrored halves, whose backs are capped with hydrogen and face each other across a gap.", "check_against_measurements": {"summary": "Barriers for holes were compared with 18 photoemission values from three groups, mostly of simple oxides on GaN. A change of insulator within one group's values was 0.63 eV off, against 1.03 eV for predicting no change, but among the metal oxides alone it was hardly better than predicting no change. Barriers for electrons failed the same check (1.6 eV off, no better than no change), and oxynitrides, the interface's own dipole and the other properties are unchecked.", "properties": {"barrier for holes": {"bar": "missed, with an error in a change of 0.63 eV, where 0.5 was allowed and predicting no change gives 1.03", "least_change_taken_as_resolved": "0.65 eV"}}, "failed": {"barrier for electrons": "an error in a change of 1.63 eV, against a bar of 0.50 and 1.60 for predicting no change"}}, "known_limit": "Against 12 measured cases on GaN and SiC, ten of this method's conduction edges were within about 0.8 eV, as often high as low. MgO's was about 3 eV too low, and that of an oxide of Al and Ti 1.5 eV too high. So a change in the barrier for electrons between insulators was no better than predicting none.", "caveats": ["By our own rule, a cell is partly crystallised if its cations' strongest Bragg peak is over half a perfect crystal's. Glassy ones have 0.15 to 0.4 of it, and some lie between.", "The hybrid's gaps of these glasses can miss those of real films by about 2 eV either way. Silica's is 9.9 eV against a measured 8.9 (Afanas'ev and Stesmans, 2000), and MgO's barriers on GaN are 2.3 eV for holes and 0.1 for electrons, against a measured 1.2 and 2.8 (Supardan and colleagues, 2019)."], "quench_ps": 13.8, "partly_crystallised": false, "strongest_bragg_peak_of_the_cations": 0.396, "barriers_ev": {"electrons": 0.302, "holes": 2.242}, "r2scan_gap_at_one_k_point_ev": 2.327, "largest_force_left_ev_angstrom": 0.054, "structure_from_learned_potential": {"lattice_angstrom": [[9.228, 5.328, 0.0], [-9.228, 5.328, 0.0], [0.0, 0.0, 44.773]], "sites_fractional": [["Si", 0.0038, 0.5113, 0.613], ["Si", 0.1695, 0.8422, 0.6111], ["Si", 0.9964, 0.0066, 0.6117], ["Si", 0.172, 0.3434, 0.615], ["Si", 0.3367, 0.6745, 0.6119], ["Si", 0.3338, 0.1699, 0.6121], ["Si", 0.4992, 0.5006, 0.6117], ["Si", 0.6623, 0.8289, 0.6139], ["Si", 0.5046, 0.0043, 0.6142], ["Si", 0.6656, 0.3389, 0.611], ["Si", 0.8344, 0.6724, 0.609], ["Si", 0.8324, 0.1777, 0.6134], ["C", 0.1691, 0.6735, 0.5982], ["C", 0.3371, 0.0053, 0.5985], ["C", 0.1663, 0.173, 0.5993], ["C", 0.3347, 0.5053, 0.5986], ["C", 0.5022, 0.8364, 0.5982], ["C", 0.4984, 0.3357, 0.5974], ["C", 0.6652, 0.6675, 0.5974], ["C", 0.8278, 0.0034, 0.5997], ["C", 0.6667, 0.1723, 0.5979], ["C", 0.8363, 0.5051, 0.5975], ["C", 0.0015, 0.8413, 0.5973], ["C", 0.0047, 0.3421, 0.5998], ["Si", 0.1671, 0.6675, 0.5559], ["Si", 0.3346, 0.0011, 0.5563], ["Si", 0.1665, 0.1682, 0.5565], ["Si", 0.3332, 0.5006, 0.5562], ["Si", 0.5007, 0.834, 0.5563], ["Si", 0.4995, 0.3333, 0.5557], ["Si", 0.6657, 0.6668, 0.5556], ["Si", 0.8314, 0.0004, 0.5566], ["Si", 0.6664, 0.1671, 0.5562], ["Si", 0.8341, 0.5003, 0.5555], ["Si", 0.0006, 0.8352, 0.5554], ["Si", 0.0012, 0.3351, 0.5568], ["C", 0.1667, 0.5, 0.5419], ["C", 0.3333, 0.8333, 0.5419], ["C", 0.1667, 1.0, 0.5419], ["C", 0.3333, 0.3333, 0.5419], ["C", 0.5, 0.6667, 0.5419], ["C", 0.5, 0.1667, 0.5419], ["C", 0.6667, 0.5, 0.5419], ["C", 0.8333, 0.8333, 0.5419], ["C", 0.6667, 1.0, 0.5419], ["C", 0.8333, 0.3333, 0.5419], ["C", 0.0, 0.6667, 0.5419], ["C", 0.0, 0.1667, 0.5419], ["Si", 0.1667, 0.5, 0.4996], ["Si", 0.3333, 0.8333, 0.4996], ["Si", 0.1667, 1.0, 0.4996], ["Si", 0.3333, 0.3333, 0.4996], ["Si", 0.5, 0.6667, 0.4996], ["Si", 0.5, 0.1667, 0.4996], ["Si", 0.6667, 0.5, 0.4996], ["Si", 0.8333, 0.8333, 0.4996], ["Si", 0.6667, 1.0, 0.4996], ["Si", 0.8333, 0.3333, 0.4996], ["Si", 0.0, 0.6667, 0.4996], ["Si", 0.0, 0.1667, 0.4996], ["C", 0.1667, 0.6667, 0.4855], ["C", 0.3333, 0.0, 0.4855], ["C", 0.1667, 0.1667, 0.4855], ["C", 0.3333, 0.5, 0.4855], ["C", 0.5, 0.8333, 0.4855], ["C", 0.5, 0.3333, 0.4855], ["C", 0.6667, 0.6667, 0.4855], ["C", 0.8333, 0.0, 0.4855], ["C", 0.6667, 0.1667, 0.4855], ["C", 0.8333, 0.5, 0.4855], ["C", 0.0, 0.8333, 0.4855], ["C", 0.0, 0.3333, 0.4855], ["Si", 0.1667, 0.6667, 0.4433], ["Si", 0.3333, 0.0, 0.4433], ["Si", 0.1667, 0.1667, 0.4433], ["Si", 0.3333, 0.5, 0.4433], ["Si", 0.5, 0.8333, 0.4433], ["Si", 0.5, 0.3333, 0.4433], ["Si", 0.6667, 0.6667, 0.4433], ["Si", 0.8333, 0.0, 0.4433], ["Si", 0.6667, 0.1667, 0.4433], ["Si", 0.8333, 0.5, 0.4433], ["Si", 0.0, 0.8333, 0.4433], ["Si", 0.0, 0.3333, 0.4433], ["C", 1.0, 0.5, 0.4294], ["C", 0.1667, 0.8333, 0.4294], ["C", 0.0, 0.0, 0.4294], ["C", 0.1667, 0.3333, 0.4294], ["C", 0.3333, 0.6667, 0.4294], ["C", 0.3333, 0.1667, 0.4294], ["C", 0.5, 0.5, 0.4294], ["C", 0.6667, 0.8333, 0.4294], ["C", 0.5, 1.0, 0.4294], ["C", 0.6667, 0.3333, 0.4294], ["C", 0.8333, 0.6667, 0.4294], ["C", 0.8333, 0.1667, 0.4294], ["Si", 1.0, 0.5, 0.3871], ["Si", 0.1667, 0.8333, 0.3871], ["Si", 0.0, 0.0, 0.3871], ["Si", 0.1667, 0.3333, 0.3871], ["Si", 0.3333, 0.6667, 0.3871], ["Si", 0.3333, 0.1667, 0.3871], ["Si", 0.5, 0.5, 0.3871], ["Si", 0.6667, 0.8333, 0.3871], ["Si", 0.5, 1.0, 0.3871], ["Si", 0.6667, 0.3333, 0.3871], ["Si", 0.8333, 0.6667, 0.3871], ["Si", 0.8333, 0.1667, 0.3871], ["C", 0.1667, 0.6667, 0.373], ["C", 0.3333, 0.0, 0.373], ["C", 0.1667, 0.1667, 0.373], ["C", 0.3333, 0.5, 0.373], ["C", 0.5, 0.8333, 0.373], ["C", 0.5, 0.3333, 0.373], ["C", 0.6667, 0.6667, 0.373], ["C", 0.8333, 0.0, 0.373], ["C", 0.6667, 0.1667, 0.373], ["C", 0.8333, 0.5, 0.373], ["C", 0.0, 0.8333, 0.373], ["C", 0.0, 0.3333, 0.373], ["H", 0.1667, 0.6667, 0.3491], ["H", 0.3333, 0.0, 0.3491], ["H", 0.1667, 0.1667, 0.3491], ["H", 0.3333, 0.5, 0.3491], ["H", 0.5, 0.8333, 0.3491], ["H", 0.5, 0.3333, 0.3491], ["H", 0.6667, 0.6667, 0.3491], ["H", 0.8333, 0.0, 0.3491], ["H", 0.6667, 0.1667, 0.3491], ["H", 0.8333, 0.5, 0.3491], ["H", 0.0, 0.8333, 0.3491], ["H", 0.0, 0.3333, 0.3491], ["Si", 0.0018, 0.505, 0.9991], ["Si", 0.1626, 0.8331, 0.9989], ["Si", 0.005, 0.003, 0.0007], ["Si", 0.1729, 0.336, 1.0], ["Si", 0.3348, 0.6651, 0.001], ["Si", 0.3363, 0.1687, 0.9993], ["Si", 0.5051, 0.5014, 0.0006], ["Si", 0.6636, 0.8357, 0.9974], ["Si", 0.5001, 0.0001, 0.9996], ["Si", 0.6704, 0.3376, 0.0004], ["Si", 0.8331, 0.6705, 0.0014], ["Si", 0.8407, 0.1695, 0.999], ["C", 0.1681, 0.6689, 0.0135], ["C", 0.3334, 0.0004, 0.0128], ["C", 0.1701, 0.1691, 0.0141], ["C", 0.337, 0.4994, 0.0146], ["C", 0.5008, 0.8351, 0.0139], ["C", 0.502, 0.3338, 0.0143], ["C", 0.6664, 0.6716, 0.0138], ["C", 0.834, 0.9997, 0.0129], ["C", 0.6703, 0.1679, 0.0126], ["C", 0.836, 0.5035, 0.0144], ["C", 0.0007, 0.8361, 0.0149], ["C", 0.0046, 0.3378, 0.0131], ["Si", 0.1666, 0.6671, 0.0559], ["Si", 0.3332, 0.9998, 0.0556], ["Si", 0.1674, 0.1672, 0.0562], ["Si", 0.3338, 0.4995, 0.0565], ["Si", 0.5005, 0.8337, 0.056], ["Si", 0.5001, 0.3333, 0.0563], ["Si", 0.6664, 0.6681, 0.056], ["Si", 0.8329, 0.9994, 0.0556], ["Si", 0.6674, 0.1667, 0.0556], ["Si", 0.8341, 0.5006, 0.0563], ["Si", 0.0002, 0.8339, 0.0565], ["Si", 0.0008, 0.3343, 0.0558], ["C", 0.1667, 0.5, 0.0702], ["C", 0.3333, 0.8333, 0.0702], ["C", 0.1667, 1.0, 0.0702], ["C", 0.3333, 0.3333, 0.0702], ["C", 0.5, 0.6667, 0.0702], ["C", 0.5, 0.1667, 0.0702], ["C", 0.6667, 0.5, 0.0702], ["C", 0.8333, 0.8333, 0.0702], ["C", 0.6667, 1.0, 0.0702], ["C", 0.8333, 0.3333, 0.0702], ["C", 0.0, 0.6667, 0.0702], ["C", 0.0, 0.1667, 0.0702], ["Si", 0.1667, 0.5, 0.1125], ["Si", 0.3333, 0.8333, 0.1125], ["Si", 0.1667, 1.0, 0.1125], ["Si", 0.3333, 0.3333, 0.1125], ["Si", 0.5, 0.6667, 0.1125], ["Si", 0.5, 0.1667, 0.1125], ["Si", 0.6667, 0.5, 0.1125], ["Si", 0.8333, 0.8333, 0.1125], ["Si", 0.6667, 1.0, 0.1125], ["Si", 0.8333, 0.3333, 0.1125], ["Si", 0.0, 0.6667, 0.1125], ["Si", 0.0, 0.1667, 0.1125], ["C", 0.1667, 0.6667, 0.1266], ["C", 0.3333, 0.0, 0.1266], ["C", 0.1667, 0.1667, 0.1266], ["C", 0.3333, 0.5, 0.1266], ["C", 0.5, 0.8333, 0.1266], ["C", 0.5, 0.3333, 0.1266], ["C", 0.6667, 0.6667, 0.1266], ["C", 0.8333, 0.0, 0.1266], ["C", 0.6667, 0.1667, 0.1266], ["C", 0.8333, 0.5, 0.1266], ["C", 0.0, 0.8333, 0.1266], ["C", 0.0, 0.3333, 0.1266], ["Si", 0.1667, 0.6667, 0.1687], ["Si", 0.3333, 0.0, 0.1687], ["Si", 0.1667, 0.1667, 0.1687], ["Si", 0.3333, 0.5, 0.1687], ["Si", 0.5, 0.8333, 0.1687], ["Si", 0.5, 0.3333, 0.1687], ["Si", 0.6667, 0.6667, 0.1687], ["Si", 0.8333, 0.0, 0.1687], ["Si", 0.6667, 0.1667, 0.1687], ["Si", 0.8333, 0.5, 0.1687], ["Si", 0.0, 0.8333, 0.1687], ["Si", 0.0, 0.3333, 0.1687], ["C", 1.0, 0.5, 0.1826], ["C", 0.1667, 0.8333, 0.1826], ["C", 0.0, 0.0, 0.1826], ["C", 0.1667, 0.3333, 0.1826], ["C", 0.3333, 0.6667, 0.1826], ["C", 0.3333, 0.1667, 0.1826], ["C", 0.5, 0.5, 0.1826], ["C", 0.6667, 0.8333, 0.1826], ["C", 0.5, 1.0, 0.1826], ["C", 0.6667, 0.3333, 0.1826], ["C", 0.8333, 0.6667, 0.1826], ["C", 0.8333, 0.1667, 0.1826], ["Si", 1.0, 0.5, 0.2249], ["Si", 0.1667, 0.8333, 0.2249], ["Si", 0.0, 0.0, 0.2249], ["Si", 0.1667, 0.3333, 0.2249], ["Si", 0.3333, 0.6667, 0.2249], ["Si", 0.3333, 0.1667, 0.2249], ["Si", 0.5, 0.5, 0.2249], ["Si", 0.6667, 0.8333, 0.2249], ["Si", 0.5, 1.0, 0.2249], ["Si", 0.6667, 0.3333, 0.2249], ["Si", 0.8333, 0.6667, 0.2249], ["Si", 0.8333, 0.1667, 0.2249], ["C", 0.1667, 0.6667, 0.239], ["C", 0.3333, 0.0, 0.239], ["C", 0.1667, 0.1667, 0.239], ["C", 0.3333, 0.5, 0.239], ["C", 0.5, 0.8333, 0.239], ["C", 0.5, 0.3333, 0.239], ["C", 0.6667, 0.6667, 0.239], ["C", 0.8333, 0.0, 0.239], ["C", 0.6667, 0.1667, 0.239], ["C", 0.8333, 0.5, 0.239], ["C", 0.0, 0.8333, 0.239], ["C", 0.0, 0.3333, 0.239], ["H", 0.1667, 0.6667, 0.2629], ["H", 0.3333, 0.0, 0.2629], ["H", 0.1667, 0.1667, 0.2629], ["H", 0.3333, 0.5, 0.2629], ["H", 0.5, 0.8333, 0.2629], ["H", 0.5, 0.3333, 0.2629], ["H", 0.6667, 0.6667, 0.2629], ["H", 0.8333, 0.0, 0.2629], ["H", 0.6667, 0.1667, 0.2629], ["H", 0.8333, 0.5, 0.2629], ["H", 0.0, 0.8333, 0.2629], ["H", 0.0, 0.3333, 0.2629], ["O", 0.227, 0.5304, 0.911], ["O", 0.851, 0.3259, 0.914], ["O", 0.0496, 0.2526, 0.801], ["Si", 0.0906, 0.7044, 0.7405], ["Zr", 0.8422, 0.1404, 0.7823], ["Zr", 0.3144, 0.2761, 0.6835], ["O", 0.1206, 0.6763, 0.7054], ["O", 0.5903, 0.3436, 0.7639], ["Si", 0.7023, 0.1926, 0.9024], ["Si", 0.2707, 0.6978, 0.9015], ["Zr", 0.4315, 0.8495, 0.7547], ["O", 0.006, 0.381, 0.6967], ["O", 0.3438, 0.6508, 0.9654], ["O", 0.1201, 0.5814, 0.8142], ["O", 0.8298, 0.9518, 0.7696], ["O", 0.4085, 0.8806, 0.8076], ["O", 0.6805, 0.0333, 0.9147], ["O", 0.3366, 0.6779, 0.649], ["N", 0.5449, 0.3538, 0.8659], ["Zr", 0.8464, 0.8103, 0.7437], ["Zr", 0.7686, 0.4781, 0.7831], ["O", 0.2186, 0.9745, 0.8371], ["N", 0.316, 0.1398, 0.7169], ["Si", 0.2042, 0.2687, 0.7888], ["Si", 0.5585, 0.0324, 0.8087], ["Si", 0.9166, 0.001, 0.681], ["O", 0.8382, 0.2107, 0.649], ["O", 0.5179, 0.5037, 0.9636], ["O", 0.5087, 0.9755, 0.7197], ["O", 0.8667, 0.1718, 0.9626], ["N", 0.0194, 0.1777, 0.9141], ["O", 0.7568, 0.4489, 0.8285], ["Zr", 0.6668, 0.5918, 0.8678], ["Zr", 0.9697, 0.6976, 0.9337], ["Zr", 0.0271, 0.3583, 0.9341], ["O", 0.1948, 0.3659, 0.6523], ["O", 0.9805, 0.2512, 0.7463], ["N", 0.0717, 0.8537, 0.7422], ["Zr", 0.2134, 0.555, 0.6821], ["Si", 0.5574, 0.9154, 0.94], ["O", 0.4992, 0.9928, 0.9625], ["O", 0.8303, 0.6736, 0.9653], ["O", 0.1321, 0.8208, 0.9633], ["O", 0.1547, 0.8415, 0.6474], ["N", 0.7718, 0.6752, 0.7794], ["Zr", 0.8101, 0.3486, 0.6759], ["O", 0.2083, 0.1063, 0.885], ["O", 0.5736, 0.6401, 0.8989], ["O", 0.1395, 0.7197, 0.9101], ["Zr", 0.6889, 0.775, 0.8065], ["O", 0.0, 0.5081, 0.962], ["O", 0.3114, 0.7394, 0.8668], ["O", 0.1748, 0.1299, 0.7682], ["O", 0.9134, 0.8543, 0.6944], ["O", 0.6943, 0.258, 0.7108], ["O", 0.2696, 0.4277, 0.7716], ["Zr", 0.445, 0.564, 0.7356], ["O", 0.7204, 0.2203, 0.8661], ["O", 0.5375, 0.16, 0.8257], ["N", 0.3894, 0.6849, 0.7119], ["O", 0.3333, 0.1725, 0.9627], ["Zr", 0.5185, 0.1742, 0.7346], ["O", 0.6705, 0.3494, 0.9644], ["O", 0.3823, 0.3695, 0.9174], ["Zr", 0.427, 0.5787, 0.9331], ["O", 0.6503, 0.7936, 0.6508], ["O", 0.6959, 0.0086, 0.8176], ["O", 0.1825, 0.3383, 0.9625], ["Zr", 0.8682, 0.9971, 0.9338], ["Zr", 0.3455, 0.1877, 0.8504], ["O", 0.2172, 0.6922, 0.7593], ["O", 0.5608, 0.1967, 0.913], ["O", 0.4933, 0.4422, 0.7043], ["O", 0.6104, 0.0765, 0.7731], ["Zr", 0.59, 0.3872, 0.9285], ["O", 0.3439, 0.0029, 0.7618], ["O", 0.8356, 0.6805, 0.6455], ["O", 0.9473, 0.862, 0.9097], ["O", 0.2958, 0.2772, 0.8181], ["O", 0.672, 0.3577, 0.6472], ["O", 0.7763, 0.0012, 0.6928], ["O", 0.2329, 0.3961, 0.7125], ["O", 0.6589, 0.699, 0.719], ["Zr", 0.2082, 0.1847, 0.9296], ["O", 0.4988, 0.4916, 0.6485], ["O", 0.7688, 0.5464, 0.9079], ["O", 0.026, 0.7249, 0.8565], ["O", 0.8159, 0.5555, 0.6939], ["Si", 0.2195, 0.0308, 0.7463], ["O", 0.0097, 0.5354, 0.6507], ["Zr", 0.5543, 0.8887, 0.6805], ["Zr", 0.2124, 0.7728, 0.8344], ["Si", 0.0552, 0.2818, 0.7144], ["O", 0.331, 0.1769, 0.6485], ["O", 0.957, 0.5572, 0.7553], ["Zr", 0.0025, 0.7317, 0.6763], ["O", 0.0188, 0.0164, 0.9634], ["O", 0.0544, 0.1444, 0.698], ["O", 0.8636, 0.3383, 0.7884], ["O", 0.4318, 0.7943, 0.9177], ["O", 0.5662, 0.6138, 0.8316], ["O", 0.9833, 0.0114, 0.6483], ["O", 0.5252, 0.734, 0.7701], ["Si", 0.6536, 0.3047, 0.8476], ["Zr", 0.0248, 0.8981, 0.8661], ["N", 0.5181, 0.9935, 0.6512], ["Zr", 0.0819, 0.4663, 0.7796], ["Zr", 0.6634, 0.6053, 0.6781], ["N", 0.6535, 0.8474, 0.9576], ["O", 0.8309, 0.8234, 0.8455]]}, "structure_after_r2scan": {"lattice_angstrom": [[9.228, 5.328, 0.0], [-9.228, 5.328, 0.0], [0.0, 0.0, 44.773]], "sites_fractional": [["Si", 0.0025, 0.5043, 0.6126], ["Si", 0.1669, 0.8365, 0.6115], ["Si", 0.9934, 0.9994, 0.6117], ["Si", 0.1702, 0.338, 0.6141], ["Si", 0.3359, 0.6709, 0.6119], ["Si", 0.3327, 0.1662, 0.6119], ["Si", 0.5001, 0.5017, 0.611], ["Si", 0.6642, 0.8305, 0.6116], ["Si", 0.5023, 0.0001, 0.6147], ["Si", 0.6645, 0.3357, 0.6117], ["Si", 0.8317, 0.6671, 0.6104], ["Si", 0.8325, 0.1706, 0.6122], ["C", 0.1679, 0.6693, 0.5985], ["C", 0.3347, 0.0011, 0.5988], ["C", 0.1644, 0.1676, 0.5995], ["C", 0.3336, 0.5025, 0.5984], ["C", 0.5001, 0.8342, 0.5978], ["C", 0.4982, 0.3337, 0.5978], ["C", 0.6666, 0.6665, 0.597], ["C", 0.8299, 0.0017, 0.5982], ["C", 0.6656, 0.1695, 0.5985], ["C", 0.8343, 0.5008, 0.5981], ["C", 0.9989, 0.8354, 0.5979], ["C", 0.0031, 0.3371, 0.5992], ["Si", 0.167, 0.6669, 0.556], ["Si", 0.334, 0.0, 0.5563], ["Si", 0.1659, 0.167, 0.5564], ["Si", 0.3332, 0.5004, 0.5561], ["Si", 0.4998, 0.8335, 0.556], ["Si", 0.4997, 0.333, 0.5558], ["Si", 0.6665, 0.6666, 0.5554], ["Si", 0.8323, 0.0003, 0.556], ["Si", 0.6659, 0.1667, 0.5563], ["Si", 0.8336, 0.4996, 0.5558], ["Si", 0.9997, 0.8338, 0.5557], ["Si", 0.0009, 0.3343, 0.5564], ["C", 0.1667, 0.5, 0.5419], ["C", 0.3333, 0.8333, 0.5419], ["C", 0.1667, 1.0, 0.5419], ["C", 0.3333, 0.3333, 0.5419], ["C", 0.5, 0.6667, 0.5419], ["C", 0.5, 0.1667, 0.5419], ["C", 0.6667, 0.5, 0.5419], ["C", 0.8333, 0.8333, 0.5419], ["C", 0.6667, 1.0, 0.5419], ["C", 0.8333, 0.3333, 0.5419], ["C", 0.0, 0.6667, 0.5419], ["C", 0.0, 0.1667, 0.5419], ["Si", 0.1667, 0.5, 0.4996], ["Si", 0.3333, 0.8333, 0.4996], ["Si", 0.1667, 1.0, 0.4996], ["Si", 0.3333, 0.3333, 0.4996], ["Si", 0.5, 0.6667, 0.4996], ["Si", 0.5, 0.1667, 0.4996], ["Si", 0.6667, 0.5, 0.4996], ["Si", 0.8333, 0.8333, 0.4996], ["Si", 0.6667, 1.0, 0.4996], ["Si", 0.8333, 0.3333, 0.4996], ["Si", 0.0, 0.6667, 0.4996], ["Si", 0.0, 0.1667, 0.4996], ["C", 0.1667, 0.6667, 0.4855], ["C", 0.3333, 0.0, 0.4855], ["C", 0.1667, 0.1667, 0.4855], ["C", 0.3333, 0.5, 0.4855], ["C", 0.5, 0.8333, 0.4855], ["C", 0.5, 0.3333, 0.4855], ["C", 0.6667, 0.6667, 0.4855], ["C", 0.8333, 0.0, 0.4855], ["C", 0.6667, 0.1667, 0.4855], ["C", 0.8333, 0.5, 0.4855], ["C", 0.0, 0.8333, 0.4855], ["C", 0.0, 0.3333, 0.4855], ["Si", 0.1667, 0.6667, 0.4433], ["Si", 0.3333, 0.0, 0.4433], ["Si", 0.1667, 0.1667, 0.4433], ["Si", 0.3333, 0.5, 0.4433], ["Si", 0.5, 0.8333, 0.4433], ["Si", 0.5, 0.3333, 0.4433], ["Si", 0.6667, 0.6667, 0.4433], ["Si", 0.8333, 0.0, 0.4433], ["Si", 0.6667, 0.1667, 0.4433], ["Si", 0.8333, 0.5, 0.4433], ["Si", 0.0, 0.8333, 0.4433], ["Si", 0.0, 0.3333, 0.4433], ["C", 1.0, 0.5, 0.4294], ["C", 0.1667, 0.8333, 0.4294], ["C", 0.0, 0.0, 0.4294], ["C", 0.1667, 0.3333, 0.4294], ["C", 0.3333, 0.6667, 0.4294], ["C", 0.3333, 0.1667, 0.4294], ["C", 0.5, 0.5, 0.4294], ["C", 0.6667, 0.8333, 0.4294], ["C", 0.5, 1.0, 0.4294], ["C", 0.6667, 0.3333, 0.4294], ["C", 0.8333, 0.6667, 0.4294], ["C", 0.8333, 0.1667, 0.4294], ["Si", 1.0, 0.5, 0.3871], ["Si", 0.1667, 0.8333, 0.3871], ["Si", 0.0, 0.0, 0.3871], ["Si", 0.1667, 0.3333, 0.3871], ["Si", 0.3333, 0.6667, 0.3871], ["Si", 0.3333, 0.1667, 0.3871], ["Si", 0.5, 0.5, 0.3871], ["Si", 0.6667, 0.8333, 0.3871], ["Si", 0.5, 1.0, 0.3871], ["Si", 0.6667, 0.3333, 0.3871], ["Si", 0.8333, 0.6667, 0.3871], ["Si", 0.8333, 0.1667, 0.3871], ["C", 0.1667, 0.6667, 0.373], ["C", 0.3333, 0.0, 0.373], ["C", 0.1667, 0.1667, 0.373], ["C", 0.3333, 0.5, 0.373], ["C", 0.5, 0.8333, 0.373], ["C", 0.5, 0.3333, 0.373], ["C", 0.6667, 0.6667, 0.373], ["C", 0.8333, 0.0, 0.373], ["C", 0.6667, 0.1667, 0.373], ["C", 0.8333, 0.5, 0.373], ["C", 0.0, 0.8333, 0.373], ["C", 0.0, 0.3333, 0.373], ["H", 0.1667, 0.6667, 0.3491], ["H", 0.3333, 0.0, 0.3491], ["H", 0.1667, 0.1667, 0.3491], ["H", 0.3333, 0.5, 0.3491], ["H", 0.5, 0.8333, 0.3491], ["H", 0.5, 0.3333, 0.3491], ["H", 0.6667, 0.6667, 0.3491], ["H", 0.8333, 0.0, 0.3491], ["H", 0.6667, 0.1667, 0.3491], ["H", 0.8333, 0.5, 0.3491], ["H", 0.0, 0.8333, 0.3491], ["H", 0.0, 0.3333, 0.3491], ["Si", 0.9988, 0.5005, 0.9994], ["Si", 0.1603, 0.8273, 0.999], ["Si", 0.0023, 0.9989, 0.0006], ["Si", 0.1711, 0.334, 0.9997], ["Si", 0.3345, 0.662, 0.001], ["Si", 0.335, 0.1654, 0.999], ["Si", 0.5016, 0.4968, 0.0005], ["Si", 0.6614, 0.8319, 0.9979], ["Si", 0.4982, 0.9962, 0.9999], ["Si", 0.6681, 0.3334, 0.0012], ["Si", 0.8303, 0.6678, 0.002], ["Si", 0.8372, 0.1649, 0.9995], ["C", 0.1668, 0.6646, 0.0134], ["C", 0.3308, 0.9966, 0.0125], ["C", 0.1684, 0.1664, 0.0135], ["C", 0.335, 0.4964, 0.0147], ["C", 0.4989, 0.832, 0.0143], ["C", 0.4999, 0.3305, 0.0144], ["C", 0.6633, 0.667, 0.0138], ["C", 0.8326, 0.9964, 0.0132], ["C", 0.6679, 0.1644, 0.0131], ["C", 0.8342, 0.5009, 0.0145], ["C", 0.9995, 0.8331, 0.0149], ["C", 0.0023, 0.3344, 0.0131], ["Si", 0.1665, 0.6663, 0.0559], ["Si", 0.3325, 0.9991, 0.0556], ["Si", 0.1672, 0.1669, 0.056], ["Si", 0.3335, 0.4989, 0.0565], ["Si", 0.5002, 0.8331, 0.0562], ["Si", 0.4995, 0.3326, 0.0563], ["Si", 0.6655, 0.6672, 0.0561], ["Si", 0.8326, 0.9987, 0.0558], ["Si", 0.6669, 0.1659, 0.0558], ["Si", 0.8338, 0.5002, 0.0564], ["Si", 0.0001, 0.8335, 0.0565], ["Si", 0.0007, 0.3339, 0.0558], ["C", 0.1667, 0.5, 0.0702], ["C", 0.3333, 0.8333, 0.0702], ["C", 0.1667, 1.0, 0.0702], ["C", 0.3333, 0.3333, 0.0702], ["C", 0.5, 0.6667, 0.0702], ["C", 0.5, 0.1667, 0.0702], ["C", 0.6667, 0.5, 0.0702], ["C", 0.8333, 0.8333, 0.0702], ["C", 0.6667, 1.0, 0.0702], ["C", 0.8333, 0.3333, 0.0702], ["C", 0.0, 0.6667, 0.0702], ["C", 0.0, 0.1667, 0.0702], ["Si", 0.1667, 0.5, 0.1125], ["Si", 0.3333, 0.8333, 0.1125], ["Si", 0.1667, 1.0, 0.1125], ["Si", 0.3333, 0.3333, 0.1125], ["Si", 0.5, 0.6667, 0.1125], ["Si", 0.5, 0.1667, 0.1125], ["Si", 0.6667, 0.5, 0.1125], ["Si", 0.8333, 0.8333, 0.1125], ["Si", 0.6667, 1.0, 0.1125], ["Si", 0.8333, 0.3333, 0.1125], ["Si", 0.0, 0.6667, 0.1125], ["Si", 0.0, 0.1667, 0.1125], ["C", 0.1667, 0.6667, 0.1266], ["C", 0.3333, 0.0, 0.1266], ["C", 0.1667, 0.1667, 0.1266], ["C", 0.3333, 0.5, 0.1266], ["C", 0.5, 0.8333, 0.1266], ["C", 0.5, 0.3333, 0.1266], ["C", 0.6667, 0.6667, 0.1266], ["C", 0.8333, 0.0, 0.1266], ["C", 0.6667, 0.1667, 0.1266], ["C", 0.8333, 0.5, 0.1266], ["C", 0.0, 0.8333, 0.1266], ["C", 0.0, 0.3333, 0.1266], ["Si", 0.1667, 0.6667, 0.1687], ["Si", 0.3333, 0.0, 0.1687], ["Si", 0.1667, 0.1667, 0.1687], ["Si", 0.3333, 0.5, 0.1687], ["Si", 0.5, 0.8333, 0.1687], ["Si", 0.5, 0.3333, 0.1687], ["Si", 0.6667, 0.6667, 0.1687], ["Si", 0.8333, 0.0, 0.1687], ["Si", 0.6667, 0.1667, 0.1687], ["Si", 0.8333, 0.5, 0.1687], ["Si", 0.0, 0.8333, 0.1687], ["Si", 0.0, 0.3333, 0.1687], ["C", 1.0, 0.5, 0.1826], ["C", 0.1667, 0.8333, 0.1826], ["C", 0.0, 0.0, 0.1826], ["C", 0.1667, 0.3333, 0.1826], ["C", 0.3333, 0.6667, 0.1826], ["C", 0.3333, 0.1667, 0.1826], ["C", 0.5, 0.5, 0.1826], ["C", 0.6667, 0.8333, 0.1826], ["C", 0.5, 1.0, 0.1826], ["C", 0.6667, 0.3333, 0.1826], ["C", 0.8333, 0.6667, 0.1826], ["C", 0.8333, 0.1667, 0.1826], ["Si", 1.0, 0.5, 0.2249], ["Si", 0.1667, 0.8333, 0.2249], ["Si", 0.0, 0.0, 0.2249], ["Si", 0.1667, 0.3333, 0.2249], ["Si", 0.3333, 0.6667, 0.2249], ["Si", 0.3333, 0.1667, 0.2249], ["Si", 0.5, 0.5, 0.2249], ["Si", 0.6667, 0.8333, 0.2249], ["Si", 0.5, 1.0, 0.2249], ["Si", 0.6667, 0.3333, 0.2249], ["Si", 0.8333, 0.6667, 0.2249], ["Si", 0.8333, 0.1667, 0.2249], ["C", 0.1667, 0.6667, 0.239], ["C", 0.3333, 0.0, 0.239], ["C", 0.1667, 0.1667, 0.239], ["C", 0.3333, 0.5, 0.239], ["C", 0.5, 0.8333, 0.239], ["C", 0.5, 0.3333, 0.239], ["C", 0.6667, 0.6667, 0.239], ["C", 0.8333, 0.0, 0.239], ["C", 0.6667, 0.1667, 0.239], ["C", 0.8333, 0.5, 0.239], ["C", 0.0, 0.8333, 0.239], ["C", 0.0, 0.3333, 0.239], ["H", 0.1667, 0.6667, 0.2629], ["H", 0.3333, 0.0, 0.2629], ["H", 0.1667, 0.1667, 0.2629], ["H", 0.3333, 0.5, 0.2629], ["H", 0.5, 0.8333, 0.2629], ["H", 0.5, 0.3333, 0.2629], ["H", 0.6667, 0.6667, 0.2629], ["H", 0.8333, 0.0, 0.2629], ["H", 0.6667, 0.1667, 0.2629], ["H", 0.8333, 0.5, 0.2629], ["H", 0.0, 0.8333, 0.2629], ["H", 0.0, 0.3333, 0.2629], ["O", 0.1968, 0.5258, 0.9136], ["O", 0.8391, 0.3096, 0.9132], ["O", 0.0325, 0.1922, 0.7998], ["Si", 0.0785, 0.6496, 0.7402], ["Zr", 0.8272, 0.0864, 0.7814], ["Zr", 0.28, 0.2084, 0.6867], ["O", 0.1218, 0.6436, 0.705], ["O", 0.5707, 0.2853, 0.7631], ["Si", 0.6914, 0.1698, 0.9028], ["Si", 0.2542, 0.6931, 0.9017], ["Zr", 0.4211, 0.795, 0.7536], ["O", 1.0, 0.3522, 0.6972], ["O", 0.3484, 0.6486, 0.9655], ["O", 0.1259, 0.5136, 0.8151], ["O", 0.8156, 0.897, 0.7691], ["O", 0.3998, 0.8257, 0.8059], ["O", 0.6744, 0.0133, 0.9154], ["O", 0.3376, 0.6712, 0.6496], ["N", 0.5242, 0.3079, 0.8635], ["Zr", 0.8306, 0.7558, 0.7428], ["Zr", 0.7528, 0.4198, 0.7813], ["O", 0.2036, 0.9135, 0.8401], ["N", 0.2906, 0.0711, 0.7165], ["Si", 0.1875, 0.2089, 0.7884], ["Si", 0.5464, 0.9801, 0.8082], ["Si", 0.8993, 0.9617, 0.6809], ["O", 0.8361, 0.1883, 0.6483], ["O", 0.5048, 0.4898, 0.9633], ["O", 0.4972, 0.9281, 0.7193], ["O", 0.8605, 0.1658, 0.9633], ["N", 0.0086, 0.153, 0.9147], ["O", 0.7386, 0.3914, 0.8254], ["Zr", 0.6324, 0.5512, 0.8696], ["Zr", 0.9571, 0.6634, 0.9374], ["Zr", 0.0074, 0.3277, 0.9346], ["O", 0.1886, 0.3563, 0.6513], ["O", 0.9664, 0.2058, 0.7455], ["N", 0.0527, 0.7936, 0.7437], ["Zr", 0.2126, 0.524, 0.6807], ["Si", 0.5473, 0.9005, 0.9407], ["O", 0.4956, 0.9845, 0.9631], ["O", 0.8258, 0.6743, 0.9657], ["O", 0.1252, 0.8032, 0.9631], ["O", 0.1494, 0.8277, 0.6481], ["N", 0.7582, 0.6202, 0.7792], ["Zr", 0.8074, 0.3166, 0.6764], ["O", 0.193, 0.0553, 0.8871], ["O", 0.536, 0.611, 0.8989], ["O", 0.1282, 0.7371, 0.9047], ["Zr", 0.6816, 0.722, 0.8067], ["O", 0.9897, 0.5015, 0.9619], ["O", 0.3005, 0.7071, 0.8671], ["O", 0.1573, 0.0687, 0.7682], ["O", 0.9184, 0.8305, 0.6957], ["O", 0.6781, 0.217, 0.7091], ["O", 0.2561, 0.3667, 0.771], ["Zr", 0.4365, 0.5133, 0.7349], ["O", 0.7036, 0.181, 0.8666], ["O", 0.5211, 0.1035, 0.8258], ["N", 0.3864, 0.6396, 0.7117], ["O", 0.338, 0.1701, 0.9622], ["Zr", 0.5013, 0.1191, 0.7332], ["O", 0.6701, 0.3428, 0.9651], ["O", 0.3577, 0.3391, 0.9163], ["Zr", 0.393, 0.5428, 0.9331], ["O", 0.6579, 0.8107, 0.6476], ["O", 0.6849, 0.958, 0.8172], ["O", 0.1819, 0.3401, 0.9621], ["Zr", 0.855, 0.9602, 0.9325], ["Zr", 0.3256, 0.1312, 0.8514], ["O", 0.2053, 0.6384, 0.7594], ["O", 0.5488, 0.1703, 0.9142], ["O", 0.4697, 0.3704, 0.7035], ["O", 0.5983, 0.026, 0.7727], ["Zr", 0.5622, 0.3515, 0.9311], ["O", 0.3292, 0.9451, 0.7613], ["O", 0.8276, 0.6589, 0.6475], ["O", 0.9275, 0.8272, 0.9115], ["O", 0.2739, 0.213, 0.8181], ["O", 0.6686, 0.3525, 0.6491], ["O", 0.7627, 0.9627, 0.695], ["O", 0.2215, 0.3531, 0.7124], ["O", 0.6509, 0.629, 0.7173], ["Zr", 0.1912, 0.148, 0.9283], ["O", 0.5073, 0.5023, 0.6475], ["O", 0.733, 0.5132, 0.9091], ["O", 0.011, 0.6524, 0.8511], ["O", 0.8277, 0.5175, 0.6951], ["Si", 0.2003, 0.9678, 0.747], ["O", 0.0073, 0.516, 0.6505], ["Zr", 0.5421, 0.8618, 0.6771], ["Zr", 0.2017, 0.7125, 0.8316], ["Si", 0.0437, 0.2466, 0.7141], ["O", 0.332, 0.1671, 0.6484], ["O", 0.9465, 0.5005, 0.7545], ["Zr", 0.0014, 0.7047, 0.6765], ["O", 0.0126, 0.0034, 0.9633], ["O", 0.0406, 0.1103, 0.697], ["O", 0.8529, 0.2857, 0.7883], ["O", 0.4122, 0.7923, 0.9184], ["O", 0.5428, 0.5716, 0.8315], ["O", 0.9727, 0.9886, 0.6482], ["O", 0.5158, 0.6793, 0.7686], ["Si", 0.6337, 0.2574, 0.8463], ["Zr", 0.0195, 0.8202, 0.8693], ["N", 0.5131, 0.9893, 0.652], ["Zr", 0.0716, 0.4102, 0.7791], ["Zr", 0.6473, 0.5174, 0.6779], ["N", 0.6523, 0.8433, 0.9585], ["O", 0.813, 0.747, 0.8492]]}, "definitions": "The barrier for holes is the channel's valence edge less the insulator's, and that for electrons is the insulator's conduction edge less the channel's. By our own rule, the glass's valence edge passes over one filled level for every 20 anions, which in oxides usually puts it 0.2 to 0.7 eV under the highest, and with nitrogen can put it further. Its conduction edge passes over up to as many empty levels that are spread over fewer than ten atoms.", "run_times": ["r²SCAN and HSE06 on the channel's crystal (8 atoms): 8 s on 16 vCPUs (Intel Xeon).", "melt, quench and vibrations of the glass with PET-MAD, 6 runs (105 atoms): 953 to 1,936 s each on 4 vCPUs (AMD EPYC, Intel Xeon).", "r²SCAN relaxation of the glass in the DFT code, 6 runs (105 atoms): 197 to 907 s each on 16 vCPUs (AMD EPYC, Intel Xeon).", "levels of the glass in the DFT code, once with HSE06 and twice with dielectric-dependent PBE0, 6 runs (105 atoms): 199 to 550 s each on 16 vCPUs (AMD EPYC, Intel Xeon).", "melt and quench of the insulator on the channel with PET-MAD, 10 runs (278 atoms): 1,479 to 4,851 s each on 16 vCPUs (AMD EPYC).", "r²SCAN relaxation of the stack in the DFT code, 10 runs (374 atoms): 189 to 527 s each on 16 vCPUs (AMD EPYC, Intel Xeon)."]}